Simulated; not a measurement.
{"formula": "Pd2AuIn2", "space_group": "Cmc2_1", "property": "relaxed structure and formation energy", "method": {"name": "r²SCAN", "program": "dft", "known_error": "On alloys and other crystals with few anions or none in our tests, it missed measured formation enthalpies by 0.05 eV per atom and volumes by 1.5% on average. Its competing phases and elements may have used any of our builds. Put on one zero, their energies agreed within 0.13 meV per atom in nine of ten, but about one magnetic run in fifty ended in another state."}, "notes": ["A learned potential took the relaxation's first steps, and DFT finished it. No distortion of lower symmetry was looked for, except any that an order of spins or orbitals brings, so the crystal may be unstable against one.", "The values with spin–orbit coupling rest on a further run, with no atom moved. All the others leave it out.", "The hull is built from a list of measured and predicted phases of these elements, in the same method. Most of those were relaxed by a learned potential and then loosely by DFT, which in a few left the potential's cell as it was.", "In our tests the cohesive energies of 22 transition metals missed by 0.4 eV per atom on average, and a compound carries its elements' errors in proportion.", "The states at the Fermi level are averaged over about 0.1 eV.", "A label such as Pd1 counts that element's sites, in the structure's order.", "The formation energy is relative to fcc Pd (ferromagnetic in r²SCAN, unlike the real metal; the moments lower that metal by about 10 meV per Pd atom), fcc Au and tetragonal In.", "Our list of phases has no other structure of this formula, so none was compared."], "structure": {"cell": {"a": 4.373, "b": 14.863, "c": 5.563}, "sites": [["Pd", "4a", 0, 0.0302, 0], ["Pd", "4a", 0, 0.1634, 0.4567], ["Au", "4a", 0, 0.3714, 0.2784], ["In", "4a", 0, 0.2162, 0.9775], ["In", "4a", 0, 0.4347, 0.7852]], "relaxed_in": "r²SCAN", "before_relaxation": {"source": "a calculated one from the Alexandria database", "space_group": "Cmc2_1", "cell": {"a": 4.421, "b": 15.037, "c": 5.6}, "sites": [["Pd", "4a", 0, 0.0304, 0], ["Pd", "4a", 0, 0.1632, 0.4607], ["Au", "4a", 0, 0.3718, 0.281], ["In", "4a", 0, 0.2169, 0.978], ["In", "4a", 0, 0.4343, 0.7864]]}}, "values": {"formation_energy_eV_per_atom": -0.447, "energy_above_hull_meV_per_atom": 30, "cohesive_energy_eV_per_atom": 3.73, "band_gap_eV": 0.0, "states_at_fermi_level_per_eV_per_atom": 0.32, "unenhanced_sommerfeld_coefficient_mJ_per_K2_per_mol_of_atoms": 0.75, "density_g_per_cm3": 11.75, "volume_Å3_per_atom": 18.08, "magnetic_order": "none", "formation_energy_with_spin_orbit_eV_per_atom": -0.449, "band_gap_with_spin_orbit_eV": 0.0, "states_at_fermi_level_with_spin_orbit_per_eV_per_atom": 0.32, "dimensions_of_bonding": 3, "is_polar": true, "nearest_neighbours_Å": {"Pd–In": 2.75, "Au–In": 2.78}, "neighbours": {"Pd1": "5 In (2 at 2.75, 1 at 2.77 and 2 at 2.87 Å), 4 Pd (1 at 2.89, 2 at 2.92 and 1 at 3.22 Å) and 2 Au at 2.90 Å", "Pd2": "6 In at 2.78 to 3.00 Å, 3 Au (2 at 2.87 and 1 at 3.25 Å) and 2 Pd at 2.89 and 3.22 Å", "Au": "6 In at 2.78 to 2.97 Å and 5 Pd (2 at 2.87, 2 at 2.90 and 1 at 3.25 Å)", "In1": "5 Pd at 2.77 to 3.00 Å, 3 Au (2 at 2.78 and 1 at 2.85 Å) and 1 In at 3.42 Å", "In2": "6 Pd (2 at 2.75, 2 at 2.80 and 2 at 2.87 Å), 3 Au (1 at 2.88, 1 at 2.90 and 1 at 2.97 Å) and 3 In (2 at 3.39 and 1 at 3.42 Å)"}, "lowest_mixture_of_other_formulas": [{"formula": "Pd2AuIn", "space_group": "P4/mmm", "share_of_atoms": 0.533, "formation_energy_eV_per_atom": -0.478, "structure_is_from": "OQMD"}, {"formula": "Pd2In3", "space_group": "P-3m1", "share_of_atoms": 0.333, "formation_energy_eV_per_atom": -0.556, "structure_is_from": "the Materials Project"}, {"formula": "AuIn", "space_group": "Cmcm", "share_of_atoms": 0.133, "formation_energy_eV_per_atom": -0.28, "structure_is_from": "our own calculations"}], "energy_above_that_mixture_meV_per_atom": 30}, "notes_on_the_results": {"notes": ["The relaxed crystal is itself among the listed phases, one from Alexandria.", "No lower state came from starting with parallel spins."]}, "run_times": {"relaxation_and_ground_state": ["The learned potential PET-MAD, first guess at the structure, which DFT may not use (10 atoms): 11 s on 4 vCPUs (Intel Xeon).", "r²SCAN single point, 5 runs (10 atoms): from 16 s (48 k-points, spin-polarised) to 45 s (480 k-points) on 4 vCPUs (AMD EPYC), summing to 2.2 min.", "r²SCAN relaxation, 2 runs (10 atoms): 16 s (216 k-points, 6 steps) and 25 s (480 k-points, 5 steps) on 16 vCPUs (AMD EPYC).", "r²SCAN single point with band energies (10 atoms, 240 k-points, bands at 238 k-points): 22 s on 16 vCPUs (AMD EPYC).", "r²SCAN single point with density of states (10 atoms, 144 k-points, 1,152-point k-mesh for the density of states): 15 s on 16 vCPUs (AMD EPYC).", "r²SCAN+SOC single point with density of states (10 atoms, 144 k-points, 1,152-point k-mesh for the density of states): 52 s on 16 vCPUs (AMD EPYC).", "Together these used 44 vCPU-minutes."]}}